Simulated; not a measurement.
{"formula": "UCuP2", "space_group": "I4/mmm", "property": "electric field gradients and quadrupole couplings", "method": {"name": "r²SCAN", "program": "dft", "known_error": "In our tests on 74 crystals, none a known magnet or with a U, 83 quadrupole couplings lay typically 10% from the measured ones, but small ones can be far off, and in four salts with nearly degenerate d orbitals Fe's Mössbauer splittings were mostly 1.6 to 3 times too large."}, "notes": ["The gradients are for atoms at rest. Vzz is the tensor's principal value of largest size. A coupling is the size of eQVzz/h, for the isotope's tabulated quadrupole moment Q (Stone, IAEA, INDC(NDS)-0833, 2021). A site's number counts its element's sites in the structure's order.", "Spin–orbit coupling is left out, which can move the gradients at and beside U. In our tests it moved some heavy elements' by next to nothing, and Bi's in Bi₂Se₃ by over half.", "The gradients are those of the magnetic state, whose order, uneven filling of the orbitals or slight distortion can give a site a gradient or an asymmetry that the structure's symmetry forbids. Where it makes a site's atoms differ, the largest is given. An NQR line leaves out the hyperfine field of that order, which would split it.", "The remaining notes are on the crystal's structure and ground state.", "A partly filled 5f shell has several states in r²SCAN, and a calculation can end in one that is up to 0.1 eV per atom above the lowest, with another gap and another ranking of the magnetic orders. In our tests, r²SCAN's volumes for metals with moments on uranium ran from 4% too small to 7% too large.", "DFT can miss strong correlation in the 5f bands of uranium, so the real states at the Fermi level may be quite different.", "r²SCAN can give a metal moments that are too large, or that the real one lacks, and can choose the wrong order."], "caution": "Some of these results are doubtful; see the notes after them.", "values": {"sites": {"U": {"Vzz_1e21_V_per_m2": null}, "Cu": {"Vzz_1e21_V_per_m2": 0.4, "asymmetry": 0.0, "Vzz_axis": "along c", "isotope": "63Cu", "quadrupole_coupling_size_MHz": 2.11, "highest_NQR_line_MHz": 1.06}, "P1": {"Vzz_1e21_V_per_m2": -12.2, "asymmetry": 0.55}, "P2": {"Vzz_1e21_V_per_m2": 2.17, "asymmetry": 0.0}}}, "structure": {"cell": {"a": 3.776, "c": 19.109}, "sites": [["U", "4e", 0, 0, 0.1104], ["Cu", "4d", 0, 0.5, 0.25], ["P", "4c", 0, 0.5, 0], ["P", "4e", 0, 0, 0.3265]], "relaxed_in": "r²SCAN", "starting_structure": "a calculated one from the Materials Project"}, "ground_state": {"method": "r²SCAN", "program": "dft", "energy_above_hull_meV_per_atom": 17, "magnetic_order": "ferromagnetic"}, "notes_on_the_results": {"notes": ["In 10²¹ V/m², Vzz comes out as +10.0 (asymmetry 0.00) at U. That isn't given as a value, since the f shell may be partly filled, and this calculation can't be relied on for which of its orbitals are filled.", "By Löwdin's projections, Cu's d orbitals hold 9.71 electrons, and dxy + dx²−y² − (dxz + dyz)/2 − dz² is +0.03, with z along the axis of Vzz. These counts move charge from anions to cations, so they compare only between sites with like neighbours, and to about 0.03 electron. A positive imbalance makes Vzz more positive, but uneven p orbitals, which aren't counted, often outweigh it.", "At P1 and P2, a coarser mesh of k-points may change the gradient by up to a quarter, or by 0.04 × 10²¹ V/m² where it is small.", "The remaining notes are on the crystal's structure and ground state.", "Another structure of this formula, one built by analogy in space group P4/nmm, lies 5 meV per atom below the crystal.", "The ground state's moments on uranium are the spins alone, without the orbital moments that spin–orbit coupling brings. The real moments on uranium, and their order, may be quite different, and in many such metals they vanish."]}, "run_times": {"this_property": ["r²SCAN single point with electric field gradients, 2 runs (8 atoms, spin-polarised): 61 s (1,600 k-points) and 95 s (2,700 k-points) on 16 vCPUs (AMD EPYC).", "r²SCAN single point (8 atoms, 784 k-points, spin-polarised): 91 s on 4 vCPUs (AMD EPYC).", "Together these used 48 vCPU-minutes."]}}